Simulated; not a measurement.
{"formula": "BaCa2ZnS4", "space_group": "Cmcm", "property": "Raman spectrum", "method": {"name": "harmonic modes at Γ, from force constants, Born charges and Raman tensors by perturbation theory in r²SCAN, with Placzek's formula for a powder's areas at 532 nm and 300 K, off resonance", "program": "The DFT code, with our own scripts for the modes, their symmetries and their areas", "known_error": "In our tests on 40 insulators, half of 110 measured Raman lines were met within 1.4%, and nine in ten within 7%; none of those crystals had an imaginary mode at Γ."}, "notes": ["Strongest means of largest area. Widths aren't calculated, and a narrow line may stand taller.", "Only a few kinds of bond are examined in naming a mode's motion, so it may also stretch others.", "The remaining notes are on the crystal's structure and ground state.", "The gap in r²SCAN is typically 20 to 30% too narrow, by our tests."], "caution": "Some of these results are doubtful; see the notes after them.", "structure": {"cell": {"a": 4.047, "b": 13.739, "c": 13.954}, "sites": [["Ba", "4c", 0, 0.1118, 0.25], ["Ca", "8f", 0, 0.3702, 0.0508], ["Zn", "4c", 0, 0.8383, 0.25], ["S", "4a", 0, 0, 0], ["S", "4c", 0, 0.4323, 0.25], ["S", "8f", 0, 0.2634, 0.6191]], "relaxed_in": "r²SCAN", "starting_structure": "a calculated one from the Alexandria database"}, "values": {"lines_allowed_by_symmetry": 21, "strongest_line_cm-1": null, "strongest_line_percent_of_area": null, "strongest_line_efficiency_1e-9_per_cm_per_sr": null, "total_efficiency_1e-9_per_cm_per_sr": null, "lines": [{"frequency_cm-1": 55, "symmetry": "B1g", "area_percent_of_strongest": null, "kinetic_energy_and_motion": "Ba 65%, Zn 17%, S 16%"}, {"frequency_cm-1": 59, "symmetry": "Ag", "area_percent_of_strongest": null, "kinetic_energy_and_motion": "Ba 61%, Zn 22%, S 15%"}, {"frequency_cm-1": 63, "symmetry": "B3g", "area_percent_of_strongest": null, "kinetic_energy_and_motion": "Ba 95%"}, {"frequency_cm-1": 99, "symmetry": "B1g", "area_percent_of_strongest": null, "kinetic_energy_and_motion": "Zn 62%, Ba 29%"}, {"frequency_cm-1": 122, "symmetry": "B3g", "area_percent_of_strongest": null, "kinetic_energy_and_motion": "Zn 73%, S 24%"}, {"frequency_cm-1": 126, "symmetry": "Ag", "area_percent_of_strongest": null, "kinetic_energy_and_motion": "Zn 41%, Ba 32%, S 16%"}, {"frequency_cm-1": 136, "symmetry": "B2g", "area_percent_of_strongest": null, "kinetic_energy_and_motion": "S 52%, Ca 48%"}, {"frequency_cm-1": 141, "symmetry": "B1g", "area_percent_of_strongest": null, "kinetic_energy_and_motion": "Ca 49%, S 39%"}, {"frequency_cm-1": 151, "symmetry": "B3g", "area_percent_of_strongest": null, "kinetic_energy_and_motion": "Ca 65%, S 30%"}, {"frequency_cm-1": 177, "symmetry": "B3g", "area_percent_of_strongest": null, "kinetic_energy_and_motion": "S 83%"}, {"frequency_cm-1": 185, "symmetry": "Ag", "area_percent_of_strongest": null, "kinetic_energy_and_motion": "Ca 73%, S 23%"}, {"frequency_cm-1": 188, "symmetry": "B2g", "area_percent_of_strongest": null, "kinetic_energy_and_motion": "Ca 52%, S 48%"}, {"frequency_cm-1": 190, "symmetry": "B1g", "area_percent_of_strongest": null, "kinetic_energy_and_motion": "S 50%, Ca 48%"}, {"frequency_cm-1": 194, "symmetry": "Ag", "area_percent_of_strongest": null, "kinetic_energy_and_motion": "S 46%, Ca 42%"}, {"frequency_cm-1": 233, "symmetry": "B3g", "area_percent_of_strongest": null, "kinetic_energy_and_motion": "Ca 70%, S 27%"}, {"frequency_cm-1": 245, "symmetry": "B1g", "area_percent_of_strongest": null, "kinetic_energy_and_motion": "S 86%; stretches Zn–S"}, {"frequency_cm-1": 252, "symmetry": "Ag", "area_percent_of_strongest": null, "kinetic_energy_and_motion": "S 60%, Ca 40%"}, {"frequency_cm-1": 256, "symmetry": "B3g", "area_percent_of_strongest": null, "kinetic_energy_and_motion": "S 51%, Ca 47%"}, {"frequency_cm-1": 268, "symmetry": "Ag", "area_percent_of_strongest": null, "kinetic_energy_and_motion": "S 48%, Ca 33%, Zn 19%"}, {"frequency_cm-1": 342, "symmetry": "B3g", "area_percent_of_strongest": null, "kinetic_energy_and_motion": "S 80%, Zn 19%; stretches Zn–S"}, {"frequency_cm-1": 347, "symmetry": "Ag", "area_percent_of_strongest": null, "kinetic_energy_and_motion": "S 92%; stretches Zn–S"}], "optical_modes_by_where_symmetry_allows_them": {"Raman": "7Ag + 5B1g + 2B2g + 7B3g", "infrared": "8B1u + 8B2u + 5B3u", "neither Raman nor infrared": "3Au"}, "mean_electronic_permittivity": 4.8}, "ground_state": {"method": "r²SCAN", "program": "dft", "energy_above_hull_meV_per_atom": 27, "magnetic_order": "none"}, "notes_on_the_results": {"notes": ["By the unsettled areas, the line of largest area, at 347 cm⁻¹ and of symmetry Ag, has an efficiency of 69.7 × 10⁻⁹ per cm and steradian, and 21% of the area of all the lines. Together, they have 331 × 10⁻⁹ per cm and steradian.", "No strongest line or area counts as a value, since the structure is unstable as calculated.", "In the vibration at 347 cm⁻¹, with the largest move of an atom taken as 0.1 Å, the first-order changes of length include 0.00 to +0.12 Å for Zn–S (2.30 to 2.40 Å long, and changing most at 2.30), −0.11 to +0.01 Å for Ca–S (2.79 to 2.91 Å long, and changing most at 2.79) and −0.02 to +0.03 Å for Ba–S (3.19 to 3.81 Å long, and changing most at 3.22).", "For the three strongest lines by the unsettled areas, the sites with at least 15% of the kinetic energy are: S3 (90%) in the Ag line at 347 cm⁻¹; Ba (65%) and Zn (17%) in the B1g line at 55 cm⁻¹; Zn (41%) and Ba (32%) in the Ag line at 126 cm⁻¹. An element's sites are numbered in the structure's order.", "With a least direct gap of only 2.77 eV in r²SCAN, the Raman strengths are rough, and in our test a gap of 1.2 eV gave ZnO the wrong strongest line. They grow fast as a gap narrows, so any error in the gap shows in them, and a laser of 2.33 eV that is near the real gap, or above it, gives other strengths, by resonance.", "An imaginary frequency means that in r²SCAN the crystal would distort along that vibration. Moving the atoms along the vibration at 35i cm⁻¹ would lower the space group to Cmc2_1.", "An imaginary mode, B1u at 35i cm⁻¹, isn't Raman-active, and so isn't among the lines.", "Its harmonic spectrum, by frozen waves, has a mode of 35i cm⁻¹ at Γ, so the crystal may distort at 0 K, and all of this is for the undistorted structure."]}, "run_times": {"this_property": ["r²SCAN DFPT Γ-point phonons, permittivity and Born charges with their ground state (16 atoms, 48 k-points, further k-points of its own for the field's response): 46 s on 16 vCPUs (AMD EPYC).", "r²SCAN DFPT Raman tensors and χ⁽²⁾ with their ground state (16 atoms, 24 k-points, 162-point k-mesh for the density and further k-points of its own for the field's response): 3.8 min on 16 vCPUs (Intel Xeon).", "Together these used 74 vCPU-minutes."]}}